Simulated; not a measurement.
{"formula": "BiNiIn2O6", "space_group": "R3", "property": "lattice thermal conductivity", "of": {"temperature_K": 300}, "method": {"name": "the phonons' Boltzmann equation with three-phonon, four-phonon and isotope scattering but none by electrons or spins, and wave-like tunnelling between branches, on forces from r²SCAN+U", "program": "The DFT code, phono3py 4.13 and FourPhonon 1.3, with our own scripts for the force constants", "known_error": "In our test on six metals, against the lattice's part in published calculations that have the electrons' scattering, three came within 15% and three were about 2 to 4 times too high, and four carbides and nitrides that we checked for their high values were 4 to 9 times too high."}, "notes": ["The crystal is taken as perfectly ordered, and any mixing of its elements on one kind of site, as in a solid solution, would usually lower the conductivity, and greatly if their masses differ widely.", "The conductivity is a mean over directions, for the perfect lattice as it is at 0 K, whether or not that survives to this temperature.", "The force constants were fitted to the forces in 142 randomly displaced supercells, without the long-range forces of Born charges, which need a gap.", "The forces are those of the ferromagnetic state that was calculated, at 0 K. Heat that the spins carry is left out, and so is their scattering of phonons. That scattering would lower the lattice's part, above all where the spins are disordered.", "The strongest bonds set the cubic forces' share, which says little of a loosely held atom.", "The carriers' medians are weighted by the heat that each mode carries, and that of the free path needn't be the product of the other two. These medians follow whichever modes still carry the heat, so more scattering can raise them.", "Branches are counted from the lowest at each wavevector.", "The phonons' mesh has 1,089 wavevectors, and a listed mode's share of the heat is that of all its equivalent wavevectors together. The modes nearest Γ also stand for the longer waves that the mesh misses, so their shares, and those of the lowest frequencies, depend on the mesh.", "Tunnelling between branches is in the conductivity, and is left out of the shares of the heat and of the medians.", "An element's sites are numbered in the order in which the structure lists them.", "The heat capacity and the diffusivity too are the vibrations' alone.", "The supercells' electrons are smeared by 0.2 eV, which weakens any anomaly that comes from the Fermi surface.", "Wavevectors q are in the reciprocal axes of the conventional cell.", "The vibrations are calculated without spin–orbit coupling, which can shift them with such heavy atoms.", "The remaining notes are on the crystal's structure and ground state.", "r²SCAN+U can choose the wrong magnetic order, or give one to a crystal that really has none."], "caution": "Some of these results are doubtful; see the notes after them.", "structure": {"cell": {"a": 5.506, "c": 14.527}, "sites": [["Bi", "3a", 0, 0, 0], ["Ni", "3a", 0, 0, 0.4908], ["In", "3a", 0, 0, 0.2794], ["In", "3a", 0, 0, 0.7868], ["O", "9b", 0.0104, 0.2895, 0.3935], ["O", "9b", 0.0355, 0.6775, 0.5566]], "relaxed_in": "r²SCAN+U (U = 2.4 eV on Ni)", "starting_structure": "a calculated one from the Alexandria database"}, "values": {"conductivity_W_per_m_K": 4.1, "conductivity_by_axis_W_per_m_K": {"a": 4.2, "b": 4.2, "c": 3.9}, "isotopically_pure_conductivity_W_per_m_K": 4.1, "conductivity_in_100_nm_grains_W_per_m_K": 2.4, "conductivity_by_axis_within_one_100_nm_grain_W_per_m_K": {"a": 2.5, "b": 2.5, "c": 2.3}, "frequency_below_which_heat_is_carried_in_100_nm_grains_cm-1": {"50%": 56, "90%": 170}, "percent_of_heat_by_the_lowest_three_branches_in_100_nm_grains": 79, "lattice_thermal_diffusivity_mm2_per_s": 1.5, "isochoric_heat_capacity_MJ_per_m3_K": 2.71, "heat_carriers": {"median_free_path_nm": 71, "median_speed_km_per_s": 2.7, "median_lifetime_ps": 18, "percent_of_heat_capacity_that_carries_half_the_heat": 0.29}, "frequency_below_which_heat_is_carried_cm-1": {"50%": 39, "90%": 121}, "percent_of_heat_by_frequency_cm-1": {"0 to 20": 11, "20 to 40": 39, "40 to 60": 20, "60 to 80": 16, "80 to 100": 2, "100 to 120": 2, "120 to 140": 2, "140 to 160": 2, "160 to 180": 2, "over 180": 5}, "percent_of_heat_by_branch": {"1": 19, "2": 34, "3": 35, "4": 1, "5": 1, "6": 1, "7 to 30": 8}, "modes_that_carry_the_most_heat": [{"branch": 3, "at": "q = (1/11, 0, 0)", "equivalent_wavevectors": 6, "frequency_cm-1": 36, "speed_km_per_s": 5.6, "lifetime_ps": 48, "percent_of_heat": 11.9}, {"branch": 2, "at": "q = (1/11, 0, 0)", "equivalent_wavevectors": 6, "frequency_cm-1": 19, "speed_km_per_s": 2.9, "lifetime_ps": 98, "percent_of_heat": 6.5}, {"branch": 3, "at": "q = (0, 0, 1/3)", "equivalent_wavevectors": 2, "frequency_cm-1": 38, "speed_km_per_s": 4.8, "lifetime_ps": 63, "percent_of_heat": 5.4}, {"branch": 3, "at": "q = (1/11, 0, 1/3)", "equivalent_wavevectors": 6, "frequency_cm-1": 53, "speed_km_per_s": 5.1, "lifetime_ps": 18, "percent_of_heat": 3.6}, {"branch": 1, "at": "q = (1/11, 0, 0)", "equivalent_wavevectors": 6, "frequency_cm-1": 17, "speed_km_per_s": 2.7, "lifetime_ps": 64, "percent_of_heat": 3.6}, {"branch": 2, "at": "q = (0, 1/11, 1/3)", "equivalent_wavevectors": 6, "frequency_cm-1": 29, "speed_km_per_s": 2.9, "lifetime_ps": 48, "percent_of_heat": 3.2}, {"branch": 1, "at": "q = (0, 1/11, 1/3)", "equivalent_wavevectors": 6, "frequency_cm-1": 27, "speed_km_per_s": 2.6, "lifetime_ps": 52, "percent_of_heat": 2.9}, {"branch": 3, "at": "q = (1/11, 1/11, 0)", "equivalent_wavevectors": 6, "frequency_cm-1": 62, "speed_km_per_s": 5.3, "lifetime_ps": 15, "percent_of_heat": 2.7}], "heat_capacity_weighted_anharmonic_linewidth_percent_of_frequency": 4.2, "cubic_forces_at_classical_thermal_displacements_percent_of_harmonic": 18, "four_phonon_percent_of_heat_carrying_phonons_scattering": 4, "tunnelling_percent_of_conductivity": 10}, "ground_state": {"method": "r²SCAN+U", "program": "dft", "energy_above_hull_meV_per_atom": 94, "magnetic_order": "ferromagnetic"}, "notes_on_the_results": {"notes": ["In r²SCAN+U the crystal has no gap, or one of under 0.1 eV. Heat that electrons carry, which is most of a good metal's, is left out, and so is their scattering of phonons. In our test, InAs, InSb and black phosphorus, whose calculated gaps are under 0.1 eV, came within 13% of their measured conductivities. Cu, TiC and θ-TaN came within 15% of the lattice's part in published calculations that have that scattering, but W was 4 times as high. Al was about 2 to 3.5 times as high as published even without it. TiN, HfN, TaC and NbC, which were checked for their high values, were 4 to 9 times as high as published lattice parts.", "The conductivity would be 4% higher without four-phonon scattering, and unchanged in the relaxation-time approximation.", "Our own correction for the longest sound waves, which phono3py's mesh samples poorly, gives 17% of the conductivity.", "The grains' walls are taken to scatter every phonon. The conductivity in grains includes 0.39 W/(m K) of tunnelling, which was calculated again with the walls' scattering added to the modes' widths. The values by axis within one grain include tunnelling.", "Tunnelling isn't calculated again for the mean values without four-phonon scattering and with one isotope of each element, but is held at 0.39 W/(m K).", "By the fitted force constants, the lowest optical mode at Γ is 116 cm⁻¹, moving the atoms mostly along c, with 53% of its kinetic energy on In (50% on In1) and 37% on Bi; and the lowest mode of the waves that double the cell, at q = (0, 1/2, 1), is 55 cm⁻¹, with 64% of its kinetic energy on Bi and 24% on In (19% on In2). A mode can be low because its atoms are heavy, so these shares needn't show which atom is held most loosely.", "At 300 K its phonons are strongly damped. Heat then also shifts their frequencies, which is left out, and can change the value by a third or more.", "A separate calculation of its harmonic spectrum, by frozen waves, found no imaginary mode at its own wavevectors.", "The remaining notes are on the crystal's structure and ground state.", "The crystal comes out as a metal with its U, which suits insulators: a U favours moments, and an order of charges or orbitals that would open a gap can be missed."]}, "run_times": {"this_property": ["Drawing of randomly displaced supercells: 2 s on 4 vCPUs (Intel Xeon).", "r²SCAN+U single point, 146 runs (spin-polarised): from 22 s (30 atoms, 45 k-points) to 3.5 min (50 atoms, 84 k-points) on 16 vCPUs, summing to 2.9 h.", "phono3py and FourPhonon, phonon Boltzmann transport with three-phonon scattering and randomly sampled four-phonon processes, after a fit of force constants to given forces (10 atoms, 1,089 three-phonon q-points): 4.3 min on 16 vCPUs (AMD EPYC).", "Together these used 47 vCPU-hours."]}}